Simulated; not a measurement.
{"fragment": "MoF4", "formula": "MoF4", "face": "Mo(111)", "about": "Part of a network of reactions for the thermal atomic layer deposition of Mo on itself. The slab was cut from the crystal at rev-vdW-DF2's lattice (a = 3.149 Å), and is 9.7 Å thick, with its lowest 50% of atoms held. In rev-vdW-DF2 its surface energy is 8% above that of the lowest face that was tried, (110). In rev-vdW-DF2's tests of this slab with Cl, CO and an adatom, a finer k-mesh than the energies' moved an energy of adsorption by up to 0.03 eV (1.5%), a wider cell (where the site was the same) by 0.010 eV (0.6%), and more held layers by 0.06 eV (3.7%), where the percentages are of those energies' mean size.", "method": "Plane-wave PAW DFT. rev-vdW-DF2 made the structures and vibrations, from starts that learned potentials proposed, and r²SCAN+rVV10, optB88-vdW and RPBE are single points on those structures. optB88-vdW is close kin to rev-vdW-DF2, so their agreement shows little, and RPBE has no dispersion, so it binds large fragments too weakly. A star marks what is adsorbed. Each fragment is alone in its cell on a clean face, where a film that grows is crowded and rough. Energies are electronic, with no zero-point energy unless they say so. The slab is Mo84, with its lowest 42 atoms held, in a cell of 1.20 nm² by 25 Å, with a dipole correction. Its k-mesh is 2×2 shifted for structures and 3×3 shifted for energies, which are extrapolated from a Gaussian smearing of 0.2 eV. Each energy had a search for lower electronic states. rev-vdW-DF2's also tested for a magnet, and the other methods have spin only where it found one. Free molecules and solids were relaxed in rev-vdW-DF2 too, in cells and meshes of their own, and each method has one cutoff for them and the slab. Atoms count as bonded within 1.22 times the sum of their covalent radii plus 0.1 Å, and hollows of different stacking aren't told apart. Wavenumbers are with the slab held still, so by the reduced mass the stretch of a bond to one of its atoms is too low, by up to about half where that atom is much the lighter.", "search": "The learned potential PET-MAD relaxed 112 starts, which were made by docking it at random sites. It then tried 96 changes to the lowest. Another learned potential relaxed 144 more starts. DFT relaxed 2 of the proposed structures.", "known_errors": ["Against 9 binding energies of H, O and small molecules on Ru, Rh and Ir, derived from measurements, the mean absolute error was 0.33 eV (29% of the mean size) in rev-vdW-DF2, 0.49 (43%) in r²SCAN+rVV10, 0.33 (29%) in optB88-vdW and 0.29 (25%) in RPBE. In rev-vdW-DF2, all of them were too strong. RPBE's error is mostly that of NH₃ and two alkanes, which it binds too weakly or not at all. In rev-vdW-DF2, 7 differences between them of over 0.2 eV (0.61 on average) were 25% off, and 100% had the right sign. So rev-vdW-DF2 missed our pass mark (0.2 eV and 25%, with differences under 50% off and 85% right in sign). Trends between faces are barely tested. No measured case had a halogen, a precursor or a large ligand, or was on Mo or a compound.", "In all 26 whole reactions that were checked against tabulated enthalpies (of metal halides, carbonyls and RuO₄), all four methods put the way from the gaseous precursor to the film too far uphill, by a mean 1.6 to 1.9 eV a molecule (47% to 57% of the mean size). Their spread doesn't show this error, and how it's shared among the steps is unknown.", "A random 75 early fragments were searched again, about three times as hard and from another seed. In rev-vdW-DF2 that found a state over 0.1 eV lower (3% of a mean formation energy) in 6 of them, by at most 0.8 eV. The larger ones among them had had about 50 to 65 starts on PET-MAD, where later ones have 112."], "first_starts_that_became_something_else_on_PET-MAD": {"MoF3* + F*": 10, "MoF2* + 2 F*": 2}, "run_times": ["a search for a fragment's poses with the learned potential PET-MAD (89 atoms): 532 s on 16 vCPUs (Intel Xeon).", "relaxations with a learned potential, and not DFT (89 atoms): 19 s on one shared H100.", "rev-vdW-DF2 relaxation of a slab, 3 runs (84 to 89 atoms): 71 to 428 s each on 16 vCPUs (AMD EPYC, Intel Xeon).", "rev-vdW-DF2 single point on a slab, with a search for lower electronic states, 2 runs (84 atoms): 55 to 929 s each on 16 vCPUs (AMD EPYC, Intel Xeon).", "r²SCAN+rVV10 single point on a slab, with a search for lower electronic states (84 atoms): 183 s on 16 vCPUs (AMD EPYC).", "optB88-vdW single point on a slab, with a search for lower electronic states (84 atoms): 81 s on 16 vCPUs (Intel Xeon).", "RPBE single point on a slab, with a search for lower electronic states (84 atoms): 168 s on 16 vCPUs (Intel Xeon)."]}